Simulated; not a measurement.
{"formula": "La3TiSb5", "space_group": "P6_3/mcm", "property": "vacancy", "of": {"defect": "Sb vacancy", "site": ["Sb", "4d", "1/3", "2/3", 0], "charge": 0}, "method": {"name": "r²SCAN+rVV10 supercell, relaxed in a fixed cell", "program": "dft", "known_error": "In 25 pure metals the vacancy's energy was 0.3 eV from the measured one on average and up to 1.1 eV off; no alloy or metallic compound was checked, and of magnetic compounds only two oxides, whose O vacancies were 0.3 and 0.9 eV too high."}, "notes": ["It is in a supercell of 54 atoms that repeats every 9.6 Å.", "In the compound the chemical potential of Sb is at most its element's, and wherever it is lower, the vacancy costs less by as much.", "An element's sites are numbered in the order in which the structure lists them.", "The values leave out spin–orbit coupling."], "structure": {"cell": {"a": 9.566, "c": 6.278}, "sites": [["La", "6g", 0.3819, 0, 0.25], ["Ti", "2b", 0, 0, 0], ["Sb", "4d", "1/3", "2/3", 0], ["Sb", "6g", 0.7518, 0, 0.25]], "relaxed_in": "r²SCAN+rVV10", "starting_structure": "a calculated one from the Materials Project"}, "values": {"formation_energy_with_its_atom_put_in_its_element_eV": 1.87, "the_same_with_no_atom_moved_eV": 2.06, "element_as": "rhombohedral Sb (space group R-3m)", "change_of_net_moment_muB": 0.0}, "ground_state": {"method": "r²SCAN+rVV10", "program": "dft", "energy_above_hull_meV_per_atom": 0, "magnetic_order": "none"}, "notes_on_the_results": {"notes": ["Of the sites that DFT relaxed, the cheapest is Sb1. The energy with no atom moved is rough, since it adds the gain by relaxing as found on the relaxation's coarser k-points.", "Relaxing moves the nearest atoms: 2 Sb by 0.06 Å inwards; 6 La by 0.10 Å outwards.", "The final run's finer k-points lowered the vacancy's energy by 0.13 eV, which is included. A learned potential (PET-OMat) gave DFT its first guesses, and found no other low minimum by pushing the atoms around this vacancy. Also relaxed: Sb2, 0.03 eV higher (its largest move is Ti's 0.26 Å)."]}, "run_times": {"this_property": ["The learned potential PET-OMat, relaxations of a supercell with a vacancy (53 atoms, 2 defect positions): 30 s on 16 vCPUs (AMD EPYC).", "r²SCAN+rVV10 relaxation in a fixed cell, 3 runs (18 k-points): from 67 s (54 atoms, 4 steps) to 2.6 min (53 atoms, 4 steps) on 16 vCPUs (Intel Xeon), summing to 5.5 min.", "r²SCAN+rVV10 single point, 9 runs: from 33 s (18 atoms, 324 k-points) to 4.5 min (53 atoms, 108 k-points) on 16 vCPUs, summing to 15 min.", "r²SCAN+rVV10 single point (18 atoms, 54 k-points): 37 s on 4 vCPUs (Intel Xeon).", "Together these used 5.6 vCPU-hours.", "Its runs, timed or not, include those on the perfect crystal, but not any shared ones behind its element's energy."]}}